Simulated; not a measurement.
{"formula": "BaTm2CuO5", "space_group": "Pnma", "property": "relaxed structure and ground state", "method": {"name": "r²SCAN+D3", "program": "our DFT code", "in_general": "The crystal is relaxed with density functional theory in our DFT code, a plane-wave PAW code, using r²SCAN+D3, with spin. That is r²SCAN, a meta-GGA functional, with the D3(BJ) correction for dispersion forces. DFT starts from a learned potential's guess (PET-MAD or PET-OMat) where that lies near the starting structure, and from the starting structure too where the guess goes far. A few collinear magnetic orders are tried wherever a moment survives, and the relaxation keeps the starting symmetry unless such an order lowers it. All this is at 0 K, for perfectly ordered crystals, without zero-point energy, spin–orbit coupling or a Hubbard U. D3 adds an attraction between pairs of atoms, whose strength goes by their elements and their numbers of neighbours. It is used with Becke–Johnson damping and without its three-body term. D4 has one, but its pair terms differ too, since they depend on charges and have other fitted numbers. In the binding between layers, chains or molecules, that difference outweighed the triples in about half of 38 crystals that we compared. For some elements the pairs' strength can change abruptly with the number of neighbours, which put steps of up to 75 meV per atom in the energies of their measured crystals as we scaled the cells. Such steps turned up with Cr, Mn, Fe, Co, Ni, Ge, Mo, Tc, Ru, Pd, In, Sn, W, Re, Tl and Pb, though seldom with some of them.", "caveats": ["Tm's empty 4f level may really lie below the conduction band, and narrow the gap.", "Holding 4f in the core leaves false steps in formation energy. Beyond La's own error against measurement, our sesquioxides in plain r²SCAN are bound too weakly by 0.4 eV for each Pr, 0.25 for Nd and 0.1 for Sm, and too strongly by up to 0.1 for Tb to Er and 0.2 for Tm.", "The steps are smaller in alloys. The energy above competing phases mostly cancels these steps. A frozen 4f shell overstates the lanthanides' contraction. In our r²SCAN tests against measured cells, insulators' volumes were typically 2% too large with Pr or Nd and 1 to 2% too small with Dy to Tm, against 0.5% too large with Y, La or Lu.", "Our PAW files hold the 4f electrons of Tm in the core, as those of a trivalent ion, so its 4f moments and levels are left out unless a method treats that shell by name."]}, "notes": ["Tm is calculated as trivalent, with its 4f electrons held in the core, so their moment and levels are left out. Its PAW file is pslibrary's, regenerated by Quantum ESPRESSO 7.5's atomic code with an added f projector that was set by agreement with VASP.", "Holding 4f in the core leaves false steps in formation energy. Beyond La's own error against measurement, our sesquioxides in plain r²SCAN are bound too weakly by 0.4 eV for each Pr, 0.25 for Nd and 0.1 for Sm, and too strongly by up to 0.1 for Tb to Er and 0.2 for Tm. Gd's and Lu's, with 4f in the valence, are 0.15 and 0.2 too weak on that scale. The steps are smaller in alloys. The energy above competing phases mostly cancels these steps. A frozen 4f shell overstates the lanthanides' contraction. In our r²SCAN tests against measured cells, insulators' volumes were typically 2% too large with Pr or Nd and 1 to 2% too small with Dy to Tm, against 0.5% too large with Y, La or Lu. Tm's empty 4f level may really lie below the conduction band, and narrow the gap."], "values": {"volume_Å3_per_atom": 13.0, "density_g_per_cm3": 8.78, "formation_energy_eV_per_atom": -3.109, "band_gap_eV": 1.59, "least_direct_gap_eV": 1.59, "magnetic_order_without_4f_moments": "antiferromagnetic", "net_spin_moment_without_4f_moments_μB_per_formula_unit": 0.0, "largest_atomic_spin_moment_without_4f_moments_μB": 0.63}, "structure": {"cell": {"a": 11.97, "b": 5.577, "c": 7.009}, "sites": [["Ba", "4c", 0.0955, 0.25, 0.0705], ["Tm", "4c", 0.2119, 0.25, 0.6168], ["Tm", "4c", 0.4257, 0.25, 0.8983], ["Cu", "4c", 0.3393, 0.25, 0.2851], ["O", "4c", 0.3983, 0.25, 0.5849], ["O", "8d", 0.0672, 0.5046, 0.6635], ["O", "8d", 0.2274, 0.0028, 0.3589]], "relaxed_in": "r²SCAN+D3", "starting_structure": "a calculated one from the Materials Project", "before_relaxation": {"space_group": "Pnma", "cell": {"a": 12.129, "b": 5.649, "c": 7.139}, "sites": [["Ba", "4c", 0.0961, 0.25, 0.0691], ["Tm", "4c", 0.213, 0.25, 0.6134], ["Tm", "4c", 0.4261, 0.25, 0.8972], ["Cu", "4c", 0.3392, 0.25, 0.2818], ["O", "4c", 0.3989, 0.25, 0.5869], ["O", "8d", 0.0682, 0.5034, 0.6592], ["O", "8d", 0.2277, 0.0021, 0.3574]]}}, "notes_on_the_results": {"notes": ["Relaxed BaTm₂CuO₅: space group Pnma, 36 atoms in the primitive cell, 13.00 Å³ per atom, 8.78 g/cm³", "Neighbours: Ba has 11 O at 2.60 to 3.20 Å. Tm1 has 7 O at 2.24 to 2.32 Å. Tm2 has 7 O at 2.22 to 2.33 Å and 1 Cu at 2.90 Å. Cu has 5 O (2 at 1.96, 2 at 1.99 and 1 at 2.22 Å) and 2 Tm at 2.78 and 2.90 Å [CuO₅ square pyramid]. O1 has 1 Cu at 2.22 Å, 2 Tm at 2.22 and 2.24 Å and 3 Ba (1 at 2.60 and 2 at 2.79 Å). O2 and O3 have 1 Cu at 1.96 to 1.99 Å, 3 Tm at 2.25 to 2.33 Å and 2 Ba at 2.91 to 3.20 Å. The shortest Ba–Cu distance is 3.23 Å, Tm–Tm 3.23 Å, Ba–Tm 3.47 Å and Ba–Ba 3.74 Å.", "Formation energy: −3.109 eV per atom, from bcc Ba (space group Im-3m), hcp Tm (space group P6_3/mmc, with weak ferromagnetic 5d moments in r²SCAN+D3), fcc Cu (space group Fm-3m) and O₂ molecules.", "Magnetism: antiferromagnetic, with no net moment. Spins are opposed in half of the Cu–Cu pairs at 4.96 Å and in all at 5.58 Å. The spins form alternating (011) layers, 4.4 Å apart. The moments within atomic spheres, whose radii are about 0.4 of each atom's shortest bond and so grow with it, are Cu ±0.63, O2 ±0.08, O3 ±0.09 μB. Tm's 4f moment is left out, since its 4f electrons are held in the core.", "This is the lowest state found from 14 collinear starts. On the structure relaxed from parallel spins, rougher runs with fewer k-points give the states these energies in meV per Cu, by the share of Cu–Cu pairs that are opposed: this order (half at 4.96 Å, all at 5.58 Å, half at 5.63 Å, none at 6.01 Å and all at 7.01 Å), −11.1; half at 4.96 Å, all at 5.58 Å, half at 5.63 Å, none at 6.01 Å and none at 7.01 Å, −11.1; none at 4.96 Å, none at 5.58 Å, all at 5.63 Å, all at 6.01 Å and none at 7.01 Å, −8.5; half at 4.96 Å, all at 5.58 Å, half at 5.63 Å, half at 6.01 Å and all at 7.01 Å, −7.6; all at 4.96 Å, none at 5.58 Å, none at 5.63 Å, all at 6.01 Å and none at 7.01 Å, −6.7; parallel, 0. With the full k-points, and relaxed only where that promised a gain, this state lies 11.1 meV per Cu below parallel spins. Relaxing this order promised next to no gain, so its structure is the one to which the parallel start relaxed. The list leaves out further states, from −7.6 up.", "Band gap (r²SCAN+D3): 1.59 eV, direct. That is in the zone of the magnetic cell, which is twice as large as the crystal's primitive cell and folds its bands."]}, "run_times": {"this_calculation": ["The learned potential PET-OMat, first guess at the structure, which DFT may not use (36 atoms): 10 s on 4 vCPUs (AMD EPYC).", "Our DFT code, r²SCAN+D3 single point, 18 runs (spin-polarised): from 13 s (36 atoms, 36 k-points, light settings) to 1.9 min (72 atoms, 48 k-points) on 16 vCPUs, summing to 10 min.", "Our DFT code, r²SCAN+D3 single point (36 atoms, 36 k-points, light settings): 16 s on 4 vCPUs (AMD EPYC).", "Our DFT code, r²SCAN+D3 relaxation (36 atoms, 48 k-points, spin-polarised, 6 steps): 79 s on 16 vCPUs (Intel Xeon).", "Our DFT code, r²SCAN+D3 single point with band energies, 3 runs (72 atoms, 48 k-points, spin-polarised): from 2.0 min (bands at 33 k-points) to 2.7 min (bands at 55 k-points) on 16 vCPUs, summing to 7.1 min.", "s-dftd3, D3 dispersion energies at several volumes (36 atoms): 1 s on 4 vCPUs (AMD EPYC).", "Together these used 5.0 vCPU-hours."]}}